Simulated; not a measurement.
{"formula": "HfZr3Pt2", "space_group": "P4mm", "property": "electric field gradients and quadrupole couplings", "method": {"name": "r²SCAN", "program": "dft", "known_error": "These runs use's own PAW data, which differ from the ground state's."}, "notes": ["The gradients are for atoms at rest. Vzz is the tensor's principal value of largest size. A coupling is the size of eQVzz/h, for the isotope's tabulated quadrupole moment Q (Stone, IAEA, INDC(NDS)-0833, 2021). A site's number counts its element's sites in the structure's order.", "Spin–orbit coupling is left out, which can move the gradients at and beside Hf and Pt. In our tests it moved some heavy elements' by next to nothing, and Bi's in Bi₂Se₃ by over half."], "caution": "Some of these results are doubtful; see the notes after them.", "structure": {"cell": {"a": 3.355, "c": 10.535}, "sites": [["Hf", "1a", 0, 0, 0], ["Zr", "1a", 0, 0, 0.3104], ["Zr", "1b", 0.5, 0.5, 0.4998], ["Zr", "1b", 0.5, 0.5, 0.8138], ["Pt", "1a", 0, 0, 0.6549], ["Pt", "1b", 0.5, 0.5, 0.1511]], "relaxed_in": "r²SCAN", "starting_structure": "a calculated one from the Open Quantum Materials Database"}, "values": {"sites": {"Hf": {"Vzz_1e21_V_per_m2": 12.2, "asymmetry": 0.0, "isotope": "177Hf", "quadrupole_coupling_size_MHz": 995, "highest_NQR_line_MHz": 213}, "Zr1": {"Vzz_1e21_V_per_m2": 4.54, "asymmetry": 0.0, "isotope": "91Zr", "quadrupole_coupling_size_MHz": 19.3, "highest_NQR_line_MHz": 5.79}, "Zr2": {"Vzz_1e21_V_per_m2": 4.54, "asymmetry": 0.0, "isotope": "91Zr", "quadrupole_coupling_size_MHz": 19.3, "highest_NQR_line_MHz": 5.79}, "Zr3": {"Vzz_1e21_V_per_m2": 4.39, "asymmetry": 0.0, "isotope": "91Zr", "quadrupole_coupling_size_MHz": 18.7, "highest_NQR_line_MHz": 5.6}, "Pt1": {"Vzz_1e21_V_per_m2": -19.6, "asymmetry": 0.0, "Vzz_axis": "along c"}, "Pt2": {"Vzz_1e21_V_per_m2": -20.9, "asymmetry": 0.0, "Vzz_axis": "along c"}}}, "ground_state": {"method": "r²SCAN", "program": "dft", "energy_above_hull_meV_per_atom": 49, "magnetic_order": "none"}, "notes_on_the_results": {"notes": ["By Löwdin's projections in the DFT code, Pt1's d orbitals hold 8.95 electrons, and dxy + dx²−y² − (dxz + dyz)/2 − dz² is +0.05, with z along the axis of Vzz; Pt2's d orbitals hold 8.93 electrons, and dxy + dx²−y² − (dxz + dyz)/2 − dz² is +0.05, with z along the axis of Vzz. These counts move charge from anions to cations, so they compare only between sites with like neighbours, and to about 0.03 electron. A positive imbalance makes Vzz more positive, but uneven p orbitals, which aren't counted, often outweigh it.", "The gradient at Pt1 and Pt2 is what is left of large parts that cancel.", "At Hf, Zr1, Zr2 and Zr3, a coarser mesh of k-points may change the gradient by up to a quarter, or by 0.04 × 10²¹ V/m² where it is small.", "We haven't compared a gradient at Pt1 and Pt2 with measurement, so the known error doesn't cover it."]}, "run_times": {"this_property": ["r²SCAN single point with electric field gradients (6 atoms, 3,240 k-points): 61 s on 4 vCPUs (Intel Xeon).", "r²SCAN single point with electric field gradients on a coarser k-mesh as a check (6 atoms, 1,536 k-points): 1.8 min on 4 vCPUs (Intel Xeon).", "r²SCAN single point (6 atoms, 726 k-points): 27 s on 4 vCPUs (AMD EPYC).", "Together these used 13 vCPU-minutes."]}}